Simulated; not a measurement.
{"formula": "Sc12Ni6In", "space_group": "Im-3", "property": "relaxed structure and formation energy", "method": {"name": "r²SCAN", "program": "dft", "known_error": "On alloys and other crystals with few anions or none in our tests, it missed measured formation enthalpies by 0.05 eV per atom and volumes by 1.5% on average. Its competing phases and elements may have used any of our builds. Put on one zero, their energies agreed within 0.13 meV per atom in nine of ten, but about one magnetic run in fifty ended in another state."}, "notes": ["A learned potential took the relaxation's first steps, and DFT finished it. No distortion of lower symmetry was looked for, except any that an order of spins or orbitals brings, so the crystal may be unstable against one.", "The hull is built from a list of measured and predicted phases of these elements, in the same method. Most of those were relaxed by a learned potential and then loosely by DFT, which in a few left the potential's cell as it was.", "In our tests the cohesive energies of 22 transition metals missed by 0.4 eV per atom on average, and a compound carries its elements' errors in proportion.", "The states at the Fermi level are averaged over about 0.1 eV.", "The formation energy is relative to hcp Sc (ferromagnetic in r²SCAN, unlike the real metal; the moments lower that metal by about 40 meV per Sc atom), ferromagnetic fcc Ni and tetragonal In.", "Our list of phases has no other structure of this formula, so none was compared."], "caution": "Some of these results are doubtful; see the notes after them.", "structure": {"cell": {"a": 9.019}, "sites": [["Sc", "24g", 0, 0.1896, 0.298], ["Ni", "12e", 0.1286, 0, 0.5], ["In", "2a", 0, 0, 0]], "relaxed_in": "r²SCAN", "before_relaxation": {"source": "a calculated one from the Alexandria database", "space_group": "Im-3", "cell": {"a": 9.053}, "sites": [["Sc", "24g", 0, 0.1884, 0.2972], ["Ni", "12e", 0.1305, 0, 0.5], ["In", "2a", 0, 0, 0]]}}, "values": {"formation_energy_eV_per_atom": -0.382, "energy_above_hull_meV_per_atom": 13, "cohesive_energy_eV_per_atom": 4.52, "band_gap_eV": 0.0, "states_at_fermi_level_per_eV_per_atom": 0.88, "unenhanced_sommerfeld_coefficient_mJ_per_K2_per_mol_of_atoms": 2.07, "density_g_per_cm3": 4.56, "volume_Å3_per_atom": 19.31, "magnetic_order": "ferromagnetic", "kind_of_order_is_decided_in_this_method": false, "net_moment_μB_per_formula_unit": 2.25, "dimensions_of_bonding": 3, "is_polar": false, "nearest_neighbours_Å": {"Ni–Ni": 2.32, "Sc–Ni": 2.45, "Sc–In": 3.19}, "neighbours": {"Sc": "4 Ni (1 at 2.45, 2 at 2.75 and 1 at 3.19 Å), 1 In at 3.19 Å and 9 Sc (4 at 3.33, 4 at 3.34 and 1 at 3.42 Å)", "Ni": "1 Ni at 2.32 Å and 8 Sc (2 at 2.45, 4 at 2.75 and 2 at 3.19 Å)", "In": "12 Sc at 3.19 Å [icosahedron]"}, "lowest_mixture_of_other_formulas": [{"formula": "Sc12Ni5In", "space_group": "Immm", "share_of_atoms": 0.744, "formation_energy_eV_per_atom": -0.371, "structure_is_from": "Alexandria"}, {"formula": "ScNi", "space_group": "Pm-3m", "share_of_atoms": 0.21, "formation_energy_eV_per_atom": -0.466, "structure_is_from": "the Materials Project"}, {"formula": "Sc8NiIn3", "space_group": "P6_3mc", "share_of_atoms": 0.045, "formation_energy_eV_per_atom": -0.453, "structure_is_by_analogy": true}], "energy_above_that_mixture_meV_per_atom": 13}, "notes_on_the_results": {"notes": ["The relaxed crystal is itself among the listed phases, one from Alexandria.", "The magnetic order is undecided, since the lowest states are too close to rank with confidence. DFT often gives a metal weak moments that the real one lacks, so this one's may not be real."]}, "run_times": {"relaxation_and_ground_state": ["The learned potential PET-OMat, first guess at the structure, which DFT may not use (19 atoms): 7 s on 4 vCPUs (AMD EPYC).", "r²SCAN single point, 10 runs: from 10 s (19 atoms, 5×5×5 k-mesh, light settings) to 4.0 min (19 atoms, 5×5×5 k-mesh, spin-polarised, light settings) on 4 vCPUs, summing to 11 min.", "r²SCAN single point, 2 runs (19 atoms, 5×5×5 k-mesh, spin-polarised, light settings): 8 to 73 s each on 16 vCPUs.", "r²SCAN relaxation (19 atoms, 5×5×5 k-mesh, spin-polarised, 5 steps): 76 s on 4 vCPUs (Intel Xeon 6975P-C).", "r²SCAN single point with band energies (19 atoms, 256 k-points, bands at 59 k-points, spin-polarised): 2.3 min on 4 vCPUs (Intel Xeon 6975P-C).", "Together these used 82 vCPU-minutes."]}}